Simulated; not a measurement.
{"formula": "Y5Os2O12", "space_group": "C2/m", "property": "band gap", "method": {"name": "HSE06, without phonons or spin–orbit coupling", "program": "dft", "known_error": "In our one test on a magnet of a 4d or 5d metal HSE06's gap was about 2 eV wider than the measured one, and in 44 magnetic insulators of 3d metals it missed by 0.7 eV on average."}, "notes": ["Whether the gap is direct is judged in the zone of the magnetic cell, which is twice as large as the crystal's primitive cell and folds its bands.", "Spin–orbit coupling, which is left out, may change this gap.", "An atomic sphere holds only a third to three quarters of a 4d or 5d ion's spin.", "The remaining notes are on the crystal's structure and ground state.", "The magnetic orders were compared without spin–orbit coupling, which is strong on Os, and can change which is lowest.", "r²SCAN can choose the wrong magnetic order, or give one to a crystal that really has none."], "caution": "Some of these results are doubtful; see the notes after them.", "values": {"band_gap_eV": 1.42, "gap_type": "direct", "least_direct_gap_eV": 1.42, "band_gap_with_spin_orbit_eV": null, "sizes_of_the_largest_moments_within_atomic_spheres_μB": {"Os": 0.76, "O": 0.12}}, "structure": {"cell": {"a": 12.459, "b": 5.627, "c": 7.448, "beta": 107.7}, "sites": [["Y", "2a", 0, 0, 0], ["Y", "4i", 0.302, 0, 0.1415], ["Y", "4i", 0.3118, 0, 0.6711], ["Os", "4h", 0, 0.2201, 0.5], ["O", "4i", 0.0008, 0, 0.2962], ["O", "4i", 0.4988, 0, 0.3257], ["O", "8j", 0.1533, 0.2517, 0.0734], ["O", "8j", 0.165, 0.2504, 0.5844]], "relaxed_in": "r²SCAN", "starting_structure": "a calculated one from the Open Quantum Materials Database"}, "ground_state": {"method": "r²SCAN", "program": "dft", "energy_above_hull_meV_per_atom": 7, "band_gap_eV": 0.54, "band_gap_with_spin_orbit_eV": 0.46, "magnetic_order": "antiferromagnetic"}, "notes_on_the_results": {"notes": ["HSE06 can hold up moments and open a false gap in a compound of a 4d or 5d metal that is really a metal, as many ruthenates and molybdates are.", "HSE06 with spin–orbit coupling isn't set up here for magnets. The change that the coupling makes in r²SCAN would leave a gap of 1.33 eV, but what it does to this partly filled shell there needn't hold in HSE06."]}, "run_times": {"this_property": ["HSE06 single point with band energies (38 atoms, 18 k-points, bands at 8 k-points, spin-polarised): 55 s on 32 vCPUs (AMD EPYC)."]}}